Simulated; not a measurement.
{"formula": "WN", "space_group": "Pm-3m", "property": "electron–phonon coupling and superconductivity", "method": {"name": "Harmonic phonons and their coupling to the electrons by linear response in PBEsol, with spin–orbit coupling, and then the isotropic Eliashberg equations, with an assumed μ* of 0.13, the conventional value (arXiv:cond-mat/9604124), which we take at the phonons' root mean square energy", "program": "dft", "known_error": "In our tests on 11 heavy superconductors it gave 0.4 to 3.4 times the measured transition temperatures, and typically 0.8 times."}, "notes": ["The mesh of phonons stands for a supercell 12 Å wide. The electrons' smearing of 0.4 eV, with which the phonons were calculated, can hide a weak charge-density wave. For the sums over the Fermi surface, the phonons and their coupling were interpolated onto a much denser mesh.", "Our own script gets the gap at 0 K, which is Δ and not 2Δ, from the isotropic transition by Mitrović's fit, the coherence length from that gap, and the penetration depth from λ and the plasma energy, as means over directions for a crystal without defects.", "It's in PBEsol since we don't run r²SCAN's linear response with spin–orbit coupling."], "caution": "Some of these results are doubtful; see the notes after them.", "structure": {"cell": {"a": 4.101}, "sites": [["W", "3c", 0, 0.5, 0.5], ["N", "3d", 0.5, 0, 0]], "relaxed_in": "r²SCAN", "starting_structure": "a calculated one from the Open Quantum Materials Database"}, "values": {"electron_phonon_coupling_lambda": 0.53, "lambda_by_the_element_that_moves": {"W": 0.43, "N": 0.1}, "three_lowest_branches_share_of_lambda_percent": 27, "most_strongly_coupled_share_of_the_zone_that_gives_half_of_lambda_percent": 45, "superconducting_temperature_K": 2.2, "superconducting_temperature_at_other_mu_star_K": {"0.10": 3.5, "0.16": 1.3}, "superconducting_temperature_anisotropic_K": 2.7, "superconducting_temperature_by_mcmillans_formula_K": 2.5, "superconducting_temperature_by_allen_and_dynes_formula_K": 2.6, "superconducting_gap_meV": 0.33, "gap_spread_percent": 74, "london_penetration_depth_nm": 44, "coherence_length_nm": 270, "sommerfeld_coefficient_with_phonon_enhancement_mJ_per_K2_per_mol_of_formula_units": 2.3, "states_of_both_spins_at_fermi_level_per_eV_per_atom": 0.32, "plasma_energy_eV": 5.5, "root_mean_square_fermi_speed_1e6_m_per_s": 0.64, "coupling_weighted_logarithmic_mean_phonon_energy_meV": 22, "coupling_weighted_root_mean_square_phonon_energy_meV": 34, "lambda_times_mean_square_phonon_energy_meV2": 620, "phonon_energy_below_which_half_of_lambda_lies_meV": 18, "highest_phonon_energy_meV": 100}, "ground_state": {"method": "r²SCAN", "program": "dft", "energy_above_hull_meV_per_atom": 0, "magnetic_order": "none"}, "notes_on_the_results": {"notes": ["The values aren't for the structure given, but for the one to which it relaxes again in PBEsol without spin–orbit coupling, where its volume is 1.0% smaller.", "The anisotropic transition temperature is from equations that let the gap vary over the Fermi surface, and follow the density of states away from the Fermi level. At a quarter of that temperature, the middle 90% of the states at the Fermi level have gaps of 0.22 to 0.50 meV, a spread of 74% of their mean.", "With an eighth of the points on the mesh for the Fermi surface, λ comes out within 1%, and the transition within 0.1 K. The full mesh's density of states is within 3% of the converged one. The phonons' own mesh wasn't refined. The phonons were calculated directly at none of the wavevectors that would double the primitive cell, so an instability there could be missed."]}, "run_times": {"this_property": ["PBEsol single point, 2 runs (6 atoms): 2 s (1,372 k-points) and 4 s (128 k-points) on 4 vCPUs.", "PBEsol relaxation (6 atoms, 9×9×9 k-mesh, 5 steps): 7 s on 4 vCPUs (Intel Xeon 6975P-C).", "PBEsol+SOC DFPT electron–phonon coupling with its ground state, Boltzmann resistivity and Eliashberg equations (6 atoms, 9×9×9 k-mesh, 3×3×3 q-mesh, 24×24×24 fine k- and q-mesh): 8.9 min on 60 vCPUs (Intel Xeon).", "Together these used 8.9 vCPU-hours."]}}